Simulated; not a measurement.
{"formula": "CsAuF4", "space_group": "Immm", "property": "refractive index and optical absorption", "method": {"name": "r²SCAN by independent particles, moved to HSE06's gap, without excitons, local fields, phonons or spin–orbit coupling", "program": "dft", "known_error": "In our tests on 54 crystals with direct gaps over 1.2 eV, it missed the refractive index measured below the gap by 3% on average, while Abbe numbers were about a quarter too high, and absorption near the edge was often only half the measured."}, "notes": ["If p, d or f levels of Au form a band edge, spin–orbit coupling mixes them, which can brighten a weak or forbidden transition, though not one that parity forbids, and can shrink the spread between polarisations.", "If this gap lies between the filled and the empty d levels of Au, excitations within that shell can absorb light far below it.", "The onsets share the error of HSE06's gap. In our one test on a compound with trivalent Cu, Ag or Au, the mixed-valent AgO, HSE06's gap was a few tenths of an eV narrower than the measured one, though it often overstates other metals' gaps between d levels.", "Coordinates of k are in the reciprocal axes of the conventional cell.", "The remaining notes are on the crystal's structure and ground state.", "In our tests on compounds of Rh, Ir, Pd, Pt or Au with oxygen or a halogen, the gap in r²SCAN was typically 30 to 50% narrower than HSE06's, which may itself be too wide.", "With spin–orbit coupling a gap in r²SCAN is usually too narrow, so it needn't be nearer the real one than the gap without."], "caution": "Some of these results are doubtful; see the notes after them.", "structure": {"cell": {"a": 5.384, "b": 6.64, "c": 12.676}, "sites": [["Cs", "4i", 0, 0, 0.2162], ["Au", "2b", 0, 0.5, 0.5], ["Au", "2d", 0.5, 0, 0.5], ["F", "4g", 0, 0.2095, 0], ["F", "4j", 0.5, 0, 0.3472], ["F", "8l", 0, 0.2983, 0.3899]], "relaxed_in": "r²SCAN", "starting_structure": "a calculated one from the Materials Project"}, "values": {"refractive_index_at_long_wavelengths": 1.62, "electronic_permittivity": 2.64, "refractive_index_at_589_nm": 1.64, "refractive_index_at_589_nm_by_polarisation": {"along a": 1.51, "along b": 1.7, "along c": 1.71}, "birefringence_at_long_wavelengths": 0.187, "birefringence_at_589_nm": 0.203, "abbe_number": 46, "onset_of_direct_absorption_at_1_per_μm_eV": 4.8, "onset_above_band_gap_eV": 0.24, "onset_of_direct_absorption_at_10_per_μm_eV": 6.58, "direct_absorption_at_589_nm_per_μm": 0, "efficiency_of_an_ideal_solar_cell_0.5_μm_thick_by_direct_absorption_percent": 0.0}, "ground_state": {"method": "r²SCAN", "program": "dft", "energy_above_hull_meV_per_atom": 0, "magnetic_order": "none"}, "notes_on_the_results": {"notes": ["Every transition is moved up by 1.64 eV, which makes the least direct gap 4.75 eV, as in HSE06. The band gap in HSE06 is 4.55 eV, and without phonons nothing is absorbed between the two.", "The transition across r²SCAN's least direct gap, at the zone-boundary point k = (0.5, 0.5, 0.5), is forbidden or nearly so: its Kane energy 2|p|²/m is under 0.01 eV. No transition at that point up to 3.0 eV higher has a mean Kane energy of 1 eV.", "Some polarisation reaches 1 per μm at 4.78 eV, and at 4.87 eV all of them do, a spread of 0.08 eV. By axis, it is first reached at 4.82 eV along a, 4.87 eV along b and 4.78 eV along c.", "Up to 12 eV, the mean ε₂, smoothed, has 5 peaks, of which the lowest in energy and the most prominent are 0.28 at 5.0 eV, 1.9 at 6.8 eV, 9.4 at 7.8 eV and 2.1 at 11.6 eV.", "Spin–orbit coupling, which is left out, narrows the least direct gap by 0.12 eV, and may move the onsets by as much.", "In hindsight, the test on AgO probably shows no error of HSE06's."]}, "run_times": {"this_property": ["HSE06 single point with band energies (12 atoms, 48 k-points, bands at 2 k-points): 18 s on 16 vCPUs (AMD EPYC).", "r²SCAN single point with independent-particle optics, 2 runs (12 atoms, 96 k-points): 13 s (1 k-point for the optics, 22 empty bands) and 3.7 min (45 empty bands) on 4 vCPUs (AMD EPYC).", "Together these used 20 vCPU-minutes."]}}